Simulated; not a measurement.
{"formula": "SmPdZn", "space_group": "P-62m", "property": "Bader charges", "method": {"name": "r²SCAN, with Bader's analysis of the density", "program": "our DFT code", "known_error": "In our tests on ten compounds of lanthanides with 4f in the core, our DFT code's charge on the lanthanide was 0.03 to 0.08 e higher than VASP's, and no other element's differed by more."}, "notes": ["Sites are numbered by element in the order of the structure's list, and are given only where an element's atoms differ by 0.05 e or more.", "A Bader charge is not an oxidation state: in a salt it's usually smaller, and in an alloy it also counts how the atoms share the space.", "Our own script averages the atoms' charges, and gives any maximum of the density on a bond between two like atoms of a non-metal or metalloid to those atoms.", "Electrons between the atoms, as in an electride, count as an atom's unless the density has a maximum there.", "The remaining notes are on the crystal's structure and ground state.", "A real form can lie above another if it is made at high pressure or temperature. DFT can also misrank two forms, as r²SCAN puts rutile above anatase, and hcp Co above bcc.", "Sm is calculated as trivalent, with its 4f electrons held in the core, so their moment and levels are left out. Its PAW file is pslibrary's, regenerated with an added f projector that was set by agreement with VASP."], "caution": "The crystal's structure or ground state is in some doubt; see the notes after the results.", "values": {"mean_charges_e": {"Sm": 1.49, "Pd": -1.3, "Zn": -0.19}, "charges_of_unlike_sites_e": {"Pd1": -1.11, "Pd2": -1.4}, "mean_basin_volumes_Å3": {"Sm": 18.9, "Pd": 23.8, "Zn": 17.9}}, "structure": {"cell": {"a": 7.334, "c": 3.904}, "sites": [["Sm", "3f", 0.4078, 0, 0], ["Pd", "1a", 0, 0, 0], ["Pd", "2d", "1/3", "2/3", 0.5], ["Zn", "3g", 0.7561, 0, 0.5]], "relaxed_in": "r²SCAN", "starting_structure": "a calculated one from the Materials Project"}, "ground_state": {"method": "r²SCAN", "program": "our DFT code", "energy_above_hull_meV_per_atom": 9, "magnetic_order_without_4f_moments": "none"}, "notes_on_the_results": {"notes": ["The remaining notes are on the crystal's structure and ground state.", "The crystal lies 9 meV per atom above another structure of this formula, one built by analogy with a form of CePdZn, in space group Pnma."]}, "run_times": {"this_property": ["Our DFT code, r²SCAN single point with Bader charges (9 atoms, 637 k-points): 41 s on 4 vCPUs (AMD EPYC)."]}}